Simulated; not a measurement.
{"formula": "SrIn2SnO6", "space_group": "R-3", "property": "phonon spectrum", "method": {"name": "harmonic phonons by finite displacements in r²SCAN", "program": "The DFT code for the forces and phonopy 4.13 for the interpolation, with our own scripts for the force constants and sums", "known_error": "In our tests of r²SCAN on insulators without moments, the highest optical frequency at Γ, without any longitudinal shift, was typically 1.3% from the measured one (91 crystals) and the entropy at 298 K 1.2% (62), with nine in ten within about 6 and 4%, but one soft polar mode was 30% too low."}, "notes": ["The force constants are from frozen waves at 4 distinct wavevectors, on a superlattice that is at least 11 Å across.", "The LO–TO splitting is from Born charges and ε∞ found by perturbation theory with r²SCAN.", "The optical frequencies at Γ are without the shift of the longitudinal modes.", "The sums over the modes are given whether or not the crystal survives to each temperature, and leave out anharmonicity and thermal expansion.", "An instability between the calculated wavevectors could be missed, as could a weak one to a uniform strain.", "The Debye temperature is that of a Debye spectrum with the same mean frequency, and can lie far from the usual one, which rests on the sound waves.", "The dispersion's lines are in the reciprocal axes of the conventional cell, and run from Γ up to the wave that doubles the primitive cell. A point with * is interpolated, which is least sure for the lowest branches, and can make a real mode imaginary. At ζ = 0 the longitudinal modes have their shift for that direction.", "Wavevectors q are in the reciprocal axes of the conventional cell.", "The values leave out spin–orbit coupling.", "The remaining notes are on the crystal's structure and ground state.", "The gap in r²SCAN is typically 20 to 30% too narrow, by our tests."], "structure": {"cell": {"a": 5.532, "c": 17.629}, "sites": [["Sr", "3a", 0, 0, 0], ["In", "6c", 0, 0, 0.1859], ["Sn", "3b", 0, 0, 0.5], ["O", "18f", 0.0019, 0.3608, 0.7713]], "relaxed_in": "r²SCAN", "starting_structure": "a calculated one from the Open Quantum Materials Database"}, "values": {"has_imaginary_modes": false, "highest_frequency_cm-1": 595, "optical_frequencies_at_gamma_cm-1": [105, 105, 122, 123, 196, 205, 205, 231, 231, 291, 291, 311, 311, 380, 401, 411, 411, 428, 428, 476, 502, 502, 503, 517, 532, 532, 577], "highest_longitudinal_frequency_at_gamma_cm-1": 595, "frequencies_at_zone_boundary_cm-1": {"q = (0, 0, 3/2)": [47, 47, 94, 94, 96, 114, 124, 208, 208, 212, 232, 232, 298, 298, 306, 306, 372, 418, 418, 420, 420, 429, 500, 500, 500, 506, 535, 535, 576, 581], "q = (0, 1/2, 1)": [60, 93, 108, 114, 119, 125, 136, 150, 175, 188, 220, 264, 295, 310, 318, 330, 366, 370, 420, 434, 444, 455, 464, 501, 506, 530, 534, 548, 560, 587], "q = (1/2, 0, 1/2)": [64, 95, 102, 111, 124, 126, 138, 150, 177, 206, 208, 262, 300, 312, 313, 324, 360, 370, 411, 434, 435, 461, 467, 501, 510, 513, 541, 544, 577, 589]}, "dispersion_cm-1": {"(ζ, 0, 0)": {"ζ = 0": [0, 0, 0, 105, 108, 122, 123, 196, 205, 205, 231, 236, 291, 311, 311, 320, 380, 401, 411, 428, 428, 476, 502, 502, 503, 517, 527, 532, 577, 595], "ζ = 3/4*": [66, 73, 99, 106, 111, 116, 125, 173, 181, 199, 236, 249, 290, 303, 321, 325, 367, 389, 415, 430, 448, 450, 467, 498, 512, 522, 531, 538, 573, 583], "ζ = 3/2": [60, 93, 108, 114, 119, 125, 136, 150, 175, 188, 220, 264, 295, 310, 318, 330, 366, 370, 420, 434, 444, 455, 464, 501, 506, 530, 534, 548, 560, 587]}, "(ζ, ζ, 0)": {"ζ = 0": [0, 0, 0, 105, 108, 122, 123, 196, 205, 205, 231, 236, 291, 311, 311, 320, 380, 401, 411, 428, 428, 476, 502, 502, 503, 517, 527, 532, 577, 595], "ζ = 1/3*": [75, 87, 99, 112, 120, 125, 127, 137, 184, 213, 234, 241, 298, 304, 310, 346, 355, 361, 420, 422, 447, 462, 477, 485, 502, 521, 539, 549, 572, 590], "ζ = 1/2": [60, 93, 108, 114, 119, 125, 136, 150, 175, 188, 220, 264, 295, 310, 318, 330, 366, 370, 420, 434, 444, 455, 464, 501, 506, 530, 534, 548, 560, 587]}, "(0, 0, ζ)": {"ζ = 0": [0, 0, 0, 105, 105, 123, 126, 205, 205, 231, 231, 232, 291, 291, 311, 311, 380, 411, 411, 424, 428, 428, 501, 502, 502, 503, 532, 532, 577, 581], "ζ = 3/4*": [31, 31, 62, 100, 100, 119, 127, 207, 207, 223, 231, 231, 294, 294, 309, 309, 376, 414, 414, 424, 424, 427, 501, 501, 501, 505, 534, 534, 577, 581], "ζ = 3/2": [47, 47, 94, 94, 96, 114, 124, 208, 208, 212, 232, 232, 298, 298, 306, 306, 372, 418, 418, 420, 420, 429, 500, 500, 500, 506, 535, 535, 576, 581]}}, "density_of_states": {"bin_width_cm-1": 40, "percent_of_modes": [0, 4, 12, 8, 6, 5, 3, 9, 5, 6, 8, 9, 9, 8, 7]}, "mean_frequency_cm-1": 323, "mean_frequency_by_element_cm-1": {"Sr": 129, "In": 175, "Sn": 206, "O": 425}, "debye_temperature_of_the_mean_frequency_K": 620, "widest_gap_cm-1": 22, "branch_groups": [{"branches": 12, "range_cm-1": [0, 264], "kinetic_energy_percent": {"In": 45, "Sr": 25, "Sn": 20, "O": 10}}, {"branches": 16, "range_cm-1": [286, 550], "kinetic_energy_percent": {"O": 93}}, {"branches": 2, "range_cm-1": [560, 595], "kinetic_energy_percent": {"O": 94}}], "zero_point_energy_meV_per_atom": 60.1, "vibrational_free_energy_meV_per_atom": {"50 K": 60, "100 K": 58, "200 K": 48, "298 K": 30, "600 K": -63, "1000 K": -242}, "vibrational_entropy_J_per_K_mol_atoms": {"50 K": 1.7, "100 K": 5.7, "200 K": 14.0, "298 K": 21.2, "600 K": 36.6, "1000 K": 48.9}, "isochoric_heat_capacity_J_per_K_mol_atoms": {"50 K": 3.5, "100 K": 8.4, "200 K": 16.0, "298 K": 19.9, "600 K": 23.5, "1000 K": 24.4}, "isochoric_specific_heat_at_298_K_J_per_g_K": 0.374, "mean_on_site_force_constant_N_per_m": {"Sr": 104, "In": 279, "Sn": 406, "O": 183}, "rms_displacement_along_one_axis_at_298_K_Å": {"Sr": 0.092, "In": 0.07, "Sn": 0.066, "O": 0.079}, "rms_displacement_along_one_axis_at_0_K_Å": {"Sr": 0.042, "In": 0.033, "Sn": 0.031, "O": 0.054}, "rms_displacement_by_axis_at_298_K_Å": {"Sr": {"c": 0.074, "perpendicular to c": 0.1}, "In": {"c": 0.086, "perpendicular to c": 0.061}, "Sn": {"c": 0.082, "perpendicular to c": 0.056}, "O": {"c": 0.087, "perpendicular to c": 0.075}}}, "ground_state": {"method": "r²SCAN", "program": "dft", "energy_above_hull_meV_per_atom": 68, "magnetic_order": "none"}, "notes_on_the_results": {"notes": ["The zone's boundary is listed only where a wave doubles the cell. The softest mode there has 56% of its kinetic energy on In, 25% on Sn and 19% on O, and moves the atoms mostly perpendicular to c."]}, "run_times": {"this_property": ["r²SCAN single point, 13 runs (10 atoms, 128 k-points): 10 to 27 s each on 4 vCPUs (AMD EPYC), summing to 4.7 min.", "r²SCAN single point, 38 runs (20 atoms, 64 k-points): 9 to 18 s each on 16 vCPUs (AMD EPYC), summing to 8.2 min.", "r²SCAN DFPT permittivity and Born charges with their ground state (10 atoms, 100 k-points, further k-points of its own for the field's response): 13 s on 16 vCPUs (AMD EPYC).", "phonopy, phonon spectrum and thermal properties from given force constants (10 atoms): 4 s on 4 vCPUs (AMD EPYC).", "phonopy, phonon density of states from given force constants (10 atoms): 2 s on 4 vCPUs (AMD EPYC).", "phonopy, phonon dispersion from given force constants (10 atoms): 2 s on 4 vCPUs (AMD EPYC).", "Together these used 2.6 vCPU-hours."]}}